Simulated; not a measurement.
{"formula": "Rh5AgZn6", "space_group": "Immm", "property": "Bader charges", "method": {"name": "r²SCAN, with Bader's analysis of the density", "program": "our DFT code", "known_error": "In our tests on over 100 crystals, our DFT code's and VASP's mean charges of an element differed by 0.01 e in the median, and by about 0.3 e at most, in perchlorates, where our DFT code's match a calculation with all the electrons."}, "notes": ["A Bader charge is not an oxidation state: in a salt it's usually smaller, and in an alloy it also counts how the atoms share the space.", "Our own script averages the atoms' charges, and gives any maximum of the density on a bond between two like atoms of a non-metal or metalloid to those atoms.", "Electrons between the atoms, as in an electride, count as an atom's unless the density has a maximum there."], "values": {"mean_charges_e": {"Rh": -0.51, "Ag": -0.13, "Zn": 0.45}, "mean_basin_volumes_Å3": {"Rh": 16.5, "Ag": 15.7, "Zn": 10.8}}, "structure": {"cell": {"a": 4.235, "b": 6.053, "c": 12.703}, "sites": [["Rh", "2a", 0, 0, 0], ["Rh", "4i", 0, 0, 0.3396], ["Rh", "4j", 0.5, 0, 0.168], ["Ag", "2d", 0.5, 0, 0.5], ["Zn", "4h", 0, 0.2639, 0.5], ["Zn", "8l", 0, 0.2427, 0.171]], "relaxed_in": "r²SCAN", "starting_structure": "a calculated one from the Alexandria database"}, "ground_state": {"method": "r²SCAN", "program": "our DFT code", "energy_above_hull_meV_per_atom": 0, "magnetic_order": "none"}, "run_times": {"this_property": ["Our DFT code, r²SCAN single point with Bader charges (12 atoms, 540 k-points): 51 s on 4 vCPUs (AMD EPYC)."]}}